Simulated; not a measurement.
{"formula": "MnPtAl", "space_group": "P6_3/mmc", "property": "Bader charges", "method": {"name": "r²SCAN, with Bader's analysis of the density", "program": "our DFT code", "known_error": "In our tests on over 100 crystals, our DFT code's and VASP's mean charges of an element differed by 0.01 e in the median, and by about 0.3 e at most, in perchlorates, where our DFT code's match a calculation with all the electrons."}, "notes": ["A Bader charge is not an oxidation state: in a salt it's usually smaller, and in an alloy it also counts how the atoms share the space.", "Our own script averages the atoms' charges, and gives any maximum of the density on a bond between two like atoms of a non-metal or metalloid to those atoms.", "Electrons between the atoms, as in an electride, count as an atom's unless the density has a maximum there.", "The values leave out spin–orbit coupling.", "The remaining notes are on the crystal's structure and ground state.", "r²SCAN can give a metal moments that are too large, or that the real one lacks, and can choose the wrong order.", "r²SCAN's large moments on Mn made several metals' volumes over 5% too large in our tests."], "caution": "The crystal's structure or ground state is in some doubt; see the notes after the results.", "values": {"mean_charges_e": {"Mn": 0.76, "Pt": -2.67, "Al": 1.91}, "mean_basin_volumes_Å3": {"Mn": 11.5, "Pt": 27.0, "Al": 6.2}}, "structure": {"cell": {"a": 4.33, "c": 5.504}, "sites": [["Mn", "2a", 0, 0, 0], ["Pt", "2c", "1/3", "2/3", 0.25], ["Al", "2d", "1/3", "2/3", 0.75]], "relaxed_in": "r²SCAN", "starting_structure": "a calculated one from the Open Quantum Materials Database"}, "ground_state": {"method": "r²SCAN", "program": "our DFT code", "energy_above_hull_meV_per_atom": 0, "magnetic_order": "ferromagnetic", "kind_of_order_is_decided_in_this_method": false}, "notes_on_the_results": {"notes": ["The remaining notes are on the crystal's structure and ground state.", "The crystal's relaxation began in space group Pnma with 12 atoms in the primitive cell, and ended within 0.03 Å of the higher symmetry of space group P6_3/mmc.", "The magnetic order is undecided, since the lowest states are too close to rank with confidence."]}, "run_times": {"this_property": ["Our DFT code, r²SCAN single point with Bader charges (12 atoms, 490 k-points, spin-polarised): 78 s on 16 vCPUs (Intel Xeon)."]}}